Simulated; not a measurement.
{"formula": "Hf2O(PO4)2", "space_group": "Cmce", "property": "lattice thermal conductivity", "of": {"temperature_K": 600}, "method": {"name": "the phonons' Boltzmann equation with three-phonon, four-phonon and isotope scattering, and wave-like tunnelling between branches, on forces from r²SCAN", "program": "The DFT code, phono3py 4.13 and FourPhonon 1.3, with our own scripts for the force constants", "known_error": "In our test of r²SCAN near 300 K on 44 crystals that are bonded in three dimensions, it lay typically 13% above single crystals' measured values and 50% above polycrystals', and one in ten was off by a factor of 2."}, "notes": ["The crystal is taken as perfectly ordered, and any mixing of its elements on one kind of site, as in a solid solution, would usually lower the conductivity, and greatly if their masses differ widely.", "The conductivity is a mean over directions, for the perfect lattice as it is at 0 K, whether or not that survives to this temperature.", "The force constants were fitted to the forces in 54 randomly displaced supercells, with Born charges found by perturbation theory with r²SCAN.", "The strongest bonds set the cubic forces' share, which says little of a loosely held atom.", "The carriers' medians are weighted by the heat that each mode carries, and that of the free path needn't be the product of the other two. These medians follow whichever modes still carry the heat, so more scattering can raise them.", "Branches are counted from the lowest at each wavevector.", "The phonons' mesh has 210 wavevectors, and a listed mode's share of the heat is that of all its equivalent wavevectors together. The modes nearest Γ also stand for the longer waves that the mesh misses, so their shares, and those of the lowest frequencies, depend on the mesh. The four-phonon rates are sampled at random, so the lifetime and share of a mode that is scattered mostly that way can be far off.", "Tunnelling between branches is in the conductivity, and is left out of the shares of the heat and of the medians.", "The grains' walls are taken to scatter every phonon. The values by axis within one grain have the bulk crystal's tunnelling.", "An element's sites are numbered in the order in which the structure lists them.", "Wavevectors q are in the reciprocal axes of the conventional cell.", "The values leave out spin–orbit coupling.", "The remaining notes are on the crystal's structure and ground state.", "The gap in r²SCAN is typically 20 to 30% too narrow, by our tests."], "structure": {"cell": {"a": 6.61, "b": 8.661, "c": 11.864}, "sites": [["Hf", "8f", 0, 0.2059, 0.0621], ["P", "8f", 0, 0.1066, 0.3527], ["O", "4a", 0, 0, 0], ["O", "8f", 0, 0.0639, 0.6229], ["O", "8f", 0, 0.1383, 0.228], ["O", "16g", 0.1761, 0.1913, 0.415]], "relaxed_in": "r²SCAN", "starting_structure": "a calculated one from the Materials Cloud three-dimensional crystals database, as copied in the data set Massive Atomic Diversity"}, "values": {"conductivity_W_per_m_K": 3.1, "conductivity_by_axis_W_per_m_K": {"a": 3.9, "b": 2.7, "c": 2.8}, "isotopically_pure_conductivity_W_per_m_K": 3.1, "conductivity_in_100_nm_grains_W_per_m_K": 2.5, "conductivity_by_axis_within_one_100_nm_grain_W_per_m_K": {"a": 3.0, "b": 2.2, "c": 2.3}, "frequency_below_which_heat_is_carried_in_100_nm_grains_cm-1": {"50%": 72, "90%": 335}, "percent_of_heat_by_the_lowest_three_branches_in_100_nm_grains": 59, "lattice_thermal_diffusivity_mm2_per_s": 1.1, "isochoric_heat_capacity_MJ_per_m3_K": 2.75, "heat_carriers": {"median_free_path_nm": 19, "median_speed_km_per_s": 3.0, "median_lifetime_ps": 4.8, "percent_of_heat_capacity_that_carries_half_the_heat": 0.63}, "frequency_below_which_heat_is_carried_cm-1": {"50%": 62, "90%": 244}, "percent_of_heat_by_frequency_cm-1": {"0 to 100": 77, "100 to 200": 11, "200 to 300": 4, "300 to 400": 2, "400 to 500": 0, "500 to 600": 1, "600 to 700": 0, "over 700": 5}, "percent_of_heat_by_branch": {"1": 30, "2": 27, "3": 11, "4": 4, "5": 4, "6": 1, "7 to 78": 23}, "modes_that_carry_the_most_heat": [{"branch": 1, "at": "q = (1/7, 0, 0)", "equivalent_wavevectors": 2, "frequency_cm-1": 20, "speed_km_per_s": 2.7, "lifetime_ps": 86, "percent_of_heat": 4.5}, {"branch": 2, "at": "q = (1/7, 0, 0)", "equivalent_wavevectors": 2, "frequency_cm-1": 24, "speed_km_per_s": 3.2, "lifetime_ps": 47, "percent_of_heat": 3.5}, {"branch": 1, "at": "q = (0, 1/5, 1/3)", "equivalent_wavevectors": 4, "frequency_cm-1": 37, "speed_km_per_s": 3.0, "lifetime_ps": 20, "percent_of_heat": 2.9}, {"branch": 1, "at": "q = (1/7, 0, 1/3)", "equivalent_wavevectors": 4, "frequency_cm-1": 38, "speed_km_per_s": 3.0, "lifetime_ps": 19, "percent_of_heat": 2.7}, {"branch": 1, "at": "q = (1/7, 1/5, 0)", "equivalent_wavevectors": 4, "frequency_cm-1": 35, "speed_km_per_s": 3.2, "lifetime_ps": 20, "percent_of_heat": 2.7}, {"branch": 2, "at": "q = (1/7, 1/5, 1/3)", "equivalent_wavevectors": 8, "frequency_cm-1": 56, "speed_km_per_s": 4.0, "lifetime_ps": 6.0, "percent_of_heat": 2.6}, {"branch": 3, "at": "q = (1/7, 0, 0)", "equivalent_wavevectors": 2, "frequency_cm-1": 51, "speed_km_per_s": 6.7, "lifetime_ps": 7.7, "percent_of_heat": 2.4}, {"branch": 1, "at": "q = (0, 1/5, 0)", "equivalent_wavevectors": 2, "frequency_cm-1": 21, "speed_km_per_s": 2.5, "lifetime_ps": 50, "percent_of_heat": 2.4}], "heat_capacity_weighted_anharmonic_linewidth_percent_of_frequency": 3.8, "cubic_forces_at_classical_thermal_displacements_percent_of_harmonic": 17, "four_phonon_percent_of_heat_carrying_phonons_scattering": 19, "tunnelling_percent_of_conductivity": 18}, "ground_state": {"method": "r²SCAN", "program": "dft", "energy_above_hull_meV_per_atom": 5, "magnetic_order": "none"}, "notes_on_the_results": {"notes": ["The conductivity would be 24% higher without four-phonon scattering, and unchanged in the relaxation-time approximation.", "Our own correction for the longest sound waves, which phono3py's mesh samples poorly, gives 14% of the conductivity.", "Tunnelling isn't calculated again for the mean values without four-phonon scattering, with one isotope of each element and in grains, but is held at 0.55 W/(m K).", "By the fitted force constants, the lowest optical mode at Γ is 54 cm⁻¹, moving the atoms mostly along a, with 57% of its kinetic energy on O (32% on O2 and 23% on O4) and 35% on Hf; and the lowest mode of the waves that double the cell, at q = (0, 0, 1/2), is 43 cm⁻¹, moving the atoms mostly along a, with 59% of its kinetic energy on Hf, 29% on O (14% on O2 and 12% on O4) and 12% on P.", "A separate calculation of its harmonic spectrum, by frozen waves, found no imaginary mode at its own wavevectors.", "The remaining notes are on the crystal's structure and ground state.", "The crystal lies 5 meV per atom above another structure of this formula, one from the Materials Project in space group C2/m."]}, "run_times": {"this_property": ["Drawing of randomly displaced supercells: 2 s on 4 vCPUs (AMD EPYC).", "r²SCAN single point, 54 runs: from 9 s (104 atoms, 2 k-points) to 48 s (130 atoms, 2×2×2 k-mesh) on 16 vCPUs (AMD EPYC), summing to 17 min.", "r²SCAN single point, 4 runs (78 atoms, 2 k-points): 20 to 21 s each on 4 vCPUs (AMD EPYC), summing to 81 s.", "r²SCAN DFPT permittivity and Born charges with their ground state (26 atoms, 30 k-points, further k-points of its own for the field's response): 25 s on 16 vCPUs (AMD EPYC).", "phono3py and FourPhonon, phonon Boltzmann transport with three-phonon scattering and randomly sampled four-phonon processes, after a fit of force constants to given forces (26 atoms, 210 three-phonon q-points): 3.4 min on 16 vCPUs (Intel Xeon).", "Together these used 5.6 vCPU-hours."]}}